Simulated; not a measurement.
{"formula": "Ni5GaP2", "space_group": "Immm", "property": "optical response and colour of a metal", "method": {"name": "r²SCAN", "program": "dft", "known_error": "In our tests on 21 metals, its reflectance near 633 nm missed the measured one by 4 percentage points in the median, but by 19 to 28 in copper, TiN and AuAl₂, and in an earlier test by 38 in VN."}, "notes": ["The spectrum is that of independent particles, without local fields or spin–orbit coupling. The free electrons' damping isn't calculated, but taken as 0.1 eV. The transitions between bands are smeared by 0.1 eV, and their lifetimes, which would smooth peaks and dips, are left out.", "A reflectance is a flat surface's at normal incidence, and the colour is that of its mirror reflection in daylight. They and ε are means over polarisations. The film is free-standing and has that mean ε, and the sunlight is AM1.5G. The sphere is far smaller than the wavelength, and a value for a range is a mean over photon energy.", "The lowest plasmon is taken as the first energy at which ε₁ rises through zero with an ε₂ under 2, or under 5 if that zero is sharp. The strongest peak of energy loss can lie far higher. Over 8 eV ε₁ often grazes zero, so the plasmon can be many eV wide, and another zero could have counted. Its energy hasn't been tested against measurement."], "caution": "The crystal's structure or ground state is in some doubt; see the notes after the results.", "structure": {"cell": {"a": 3.498, "b": 5.054, "c": 10.657}, "sites": [["Ni", "2a", 0, 0, 0], ["Ni", "8l", 0, 0.253, 0.3713], ["Ga", "2d", 0.5, 0, 0.5], ["P", "4i", 0, 0, 0.205]], "relaxed_in": "r²SCAN", "starting_structure": "a calculated one from the Alexandria database"}, "values": {"unscreened_plasma_energy_of_free_electrons_eV": 4.6, "least_unscreened_plasma_energy_over_polarisations_eV": 3.91, "polarisation_of_plasmon_and_onset": "along a", "lowest_plasmon_eV": 20.24, "interband_onset_eV": null, "reflectance_percent": {"450 nm": 44, "550 nm": 53, "633 nm": 60, "650 nm": 61}, "permittivity_at_633_nm": {"ε1": -6.8, "ε2": 13}, "interband_ε2": {"0.5 eV": 82, "0.75 eV": 53, "1 eV": 37, "1.25 eV": 31, "1.5 eV": 22, "2 eV": 12, "3 eV": 9.0, "5 eV": 8.8}, "plasmonic_quality_−ε1/ε2_at_633_nm": 0.53, "colour_CIELAB": {"L*": 78, "a*": 2, "b*": 9, "C*": 10}, "sunlight_absorbed_by_an_opaque_piece_percent": 37, "daylight_through_a_10_nm_film_percent": 36, "width_of_hyperbolic_range_eV": 0.0, "absorption_of_a_small_sphere_in_water_um2_per_um3": {"400 to 700 nm": 23, "700 to 1350 nm": 4.7}, "mean_interband_ε2_from_800_to_2500_nm": 42}, "ground_state": {"method": "r²SCAN", "program": "dft", "energy_above_hull_meV_per_atom": 59, "magnetic_order": "none"}, "notes_on_the_results": {"notes": ["The free electrons' plasma energy is 4.60 eV (5.4 along a, 3.9 along b and 4.3 along c). The plasmon is given for light polarised along a, where the crystal conducts best. That polarisation's ε₁ first rises through zero at 3.37 eV, but with an ε₂ of 8.1 that is too damped to count as a plasmon. The lowest zero that is sharp, or has little loss, is the plasmon at 20.24 eV.", "For light polarised along a, the ε₂ of the transitions between bands is already over 1 at 0.3 eV, the lowest energy that is looked at, so no onset is given. A clear window, in which it stays under 1 just above the plasmon, is looked for only where the plasmon lies under 5 eV.", "At 633 nm, by axis, ε is −5.9 + 13i along a, −1.7 + 13i along b and −13 + 11i along c. Depending on the polarisation, it reflects 58% along a, 50% along b and 72% along c, a contrast of 22 points.", "The absorption of a small sphere of it in water has no strong, clear peak between 0.5 and 5 eV, but rises to 47 μm² per μm³ by 5 eV. The sphere's plasmon needs ε₁ near −3.5 and a small ε₂.", "From 2.60 eV to 3.36 eV, ε₁ is negative for one polarisation and positive for another, and that is the widest of several such stretches. But to count as hyperbolic it has to be larger in size than ε₂ in both, and no such range is 0.05 eV wide. Within that stretch it comes nearest at 3.04 eV, where ε is −1.7 + 9.4i along a, 2.3 + 9.1i along b and −2.1 + 8.0i along c.", "The remaining notes are on the crystal's structure and ground state.", "The crystal's relaxation moved far from the starting structure."]}, "run_times": {"this_property": ["r²SCAN single point with independent-particle optics (8 atoms, 648 k-points, 324-point k-mesh for the optics, 115 bands, k·p interpolation between the k-points): 2.2 min on 4 vCPUs (Intel Xeon)."]}}